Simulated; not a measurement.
{"formula": "CaCr6Ge6", "space_group": "Amm2", "property": "relaxed structure and formation energy", "method": {"name": "r²SCAN", "program": "dft", "known_error": "On magnetic metals in our tests, it missed measured formation enthalpies by 0.08 eV per atom and volumes by 2% on average. Its competing phases and elements may have used any of our builds. Put on one zero, their energies agreed within 0.13 meV per atom in nine of ten, but about one magnetic run in fifty ended in another state."}, "notes": ["A learned potential took the relaxation's first steps, and DFT finished it. No distortion of lower symmetry was looked for, except any that an order of spins or orbitals brings, so the crystal may be unstable against one.", "The hull is built from a list of measured and predicted phases of these elements, in the same method. Most of those were relaxed by a learned potential and then loosely by DFT, which in a few left the potential's cell as it was.", "In our tests the cohesive energies of 22 transition metals missed by 0.4 eV per atom on average, and a compound carries its elements' errors in proportion.", "The states at the Fermi level are averaged over about 0.1 eV.", "A label such as Cr1 counts that element's sites, in the structure's order.", "Our list of phases has no other structure of this formula, so none was compared.", "r²SCAN puts the magnetic metals Cr, Fe and Co too low in energy beside many of their compounds, so one that has been made can seem unstable, most of all where that element is among its competing phases. In our tests, the formation energies of CoSb, Co₂P, Zr₂Co, HfCo₂, FeGe, FeSi and Cr₃Si lay about 0.1 to 0.2 eV per atom above measured ones, but those of Pt's alloys with Cr or Fe (CrPt₃, FePt, FePt₃ and Fe₃Pt) lay about as far below.", "r²SCAN can give a metal moments that are too large, or that the real one lacks, and can choose the wrong order.", "r²SCAN's large moments on Cr made several metals' volumes over 5% too large in our tests."], "caution": "Some of these results are doubtful; see the notes after them.", "structure": {"cell": {"a": 8.266, "b": 9.478, "c": 5.316}, "sites": [["Ca", "2a", 0, 0, 0], ["Cr", "4c", 0.2542, 0, 0.4794], ["Cr", "8f", 0.2513, 0.2434, 0.2604], ["Ge", "4c", 0.3471, 0, 0.9808], ["Ge", "4d", 0, 0.164, 0.5059], ["Ge", "4e", 0.5, 0.1678, 0.515]], "relaxed_in": "r²SCAN", "before_relaxation": {"source": "a guess, made by putting other elements into a structure that a learned potential had relaxed, and scaling its cell", "space_group": "P6/mmm", "cell": {"a": 5.163, "c": 8.087}, "sites": [["Ca", "1a", 0, 0, 0], ["Cr", "6i", 0.5, 0, 0.2518], ["Ge", "2c", "1/3", "2/3", 0], ["Ge", "2d", "1/3", "2/3", 0.5], ["Ge", "2e", 0, 0, 0.3431]]}}, "values": {"formation_energy_eV_per_atom": -0.142, "energy_above_hull_meV_per_atom": 0, "cohesive_energy_eV_per_atom": 3.7, "band_gap_eV": 0.0, "states_at_fermi_level_per_eV_per_atom": 0.27, "unenhanced_sommerfeld_coefficient_mJ_per_K2_per_mol_of_atoms": 0.63, "density_g_per_cm3": 6.28, "volume_Å3_per_atom": 16.02, "magnetic_order": "antiferromagnetic", "kind_of_order_is_decided_in_this_method": true, "net_moment_μB_per_formula_unit": 0.0, "dimensions_of_bonding": 3, "is_polar": true, "nearest_neighbours_Å": {"Ge–Ge": 2.53, "Cr–Ge": 2.56, "Cr–Cr": 2.58, "Ca–Ge": 2.87}, "neighbours": {"Ca": "8 Ge at 2.87 to 3.18 Å and 12 Cr at 3.30 to 3.47 Å", "Cr1": "4 Cr (2 at 2.58 and 2 at 2.85 Å), 6 Ge at 2.59 to 2.77 Å and 1 Ca at 3.30 Å", "Cr2": "6 Ge at 2.56 to 2.86 Å, 4 Cr (1 at 2.58, 2 at 2.66 and 1 at 2.85 Å) and 2 Ca at 3.40 and 3.44 Å", "Ge1": "1 Ge at 2.53 Å, 6 Cr at 2.76 to 2.86 Å and 1 Ca at 2.87 Å", "Ge2": "6 Cr (2 at 2.57, 2 at 2.62 and 2 at 2.63 Å), 3 Ca (1 at 3.05, 1 at 3.11 and 1 at 3.18 Å) and 3 Ge (1 at 3.11 and 2 at 3.12 Å)", "Ge3": "6 Cr (2 at 2.56, 2 at 2.58 and 2 at 2.59 Å)"}, "lowest_mixture_of_other_formulas": [{"formula": "Cr5Ge3", "space_group": "I4/mcm", "share_of_atoms": 0.492, "formation_energy_eV_per_atom": -0.012, "structure_is_from": "the Materials Project"}, {"formula": "CaCr2Ge2", "space_group": "I4/mmm", "share_of_atoms": 0.385, "formation_energy_eV_per_atom": -0.349, "structure_is_by_analogy": true}, {"formula": "Ge", "share_of_atoms": 0.123}], "energy_above_that_mixture_meV_per_atom": -2}, "notes_on_the_results": {"notes": ["The crystal's relaxation began in space group P6/mmm with 13 atoms in the primitive cell, and didn't keep that symmetry.", "The formation energy is relative to fcc Ca, antiferromagnetic bcc Cr and diamond Ge.", "A non-collinear magnetic order, of which none was calculated, is likely to be lower."]}, "run_times": {"relaxation_and_ground_state": ["The learned potential PET-OMat, first guess at the structure, which DFT may not use (13 atoms): 8 s on 4 vCPUs (AMD EPYC).", "r²SCAN single point, 13 runs (13 atoms): from 11 s (320 k-points, light settings) to 40 s (320 k-points, spin-polarised, light settings) on 4 vCPUs (AMD EPYC), summing to 4.7 min.", "r²SCAN single point, 27 runs: from 9 s (13 atoms, 320 k-points, spin-polarised, light settings) to 57 s (26 atoms, 256 k-points, spin-polarised, light settings) on 16 vCPUs, summing to 11 min.", "r²SCAN relaxation, 15 runs (spin-polarised): from 7 s (13 atoms, 245 k-points, 2 steps) to 2.3 min (26 atoms, 108 k-points, 9 steps) on 16 vCPUs, summing to 10 min.", "r²SCAN single point with band energies (26 atoms, 224 k-points, bands at 135 k-points, spin-polarised): 3.5 min on 16 vCPUs (Intel Xeon).", "Together these used 6.7 vCPU-hours."]}}